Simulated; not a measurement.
{"formula": "Sr3ScCrO6", "space_group": "R-3c", "property": "band gap and magnetic moments under pressure", "method": {"name": "r²SCAN+U (U = 1 eV on Cr), from cells of slightly less and more volume with the shape and atoms relaxed, at 0 K", "program": "dft", "known_error": "In our tests of r²SCAN on nine mostly stiff crystals without moments, the gap's dE/d ln V was on average 1.0 eV from the measured one and its dE/dP 7 meV per GPa, though a soft crystal's error per GPa can be many times that, and those tests say nothing of a magnet's slopes."}, "notes": ["The remaining notes are on the crystal's structure and ground state.", "In our tests on oxides, the gap in r²SCAN with a U missed measured ones by 0.5 eV on average, and was about as often too wide as too narrow.", "r²SCAN+U can choose the wrong magnetic order, or give one to a crystal that really has none."], "caution": "Some of these results are doubtful; see the notes after them.", "structure": {"cell": {"a": 9.696, "c": 10.926}, "sites": [["Sr", "18e", 0.3659, 0, 0.25], ["Sc", "6a", 0, 0, 0.25], ["Cr", "6b", 0, 0, 0], ["O", "36f", 0.0194, 0.1698, 0.3846]], "relaxed_in": "r²SCAN+U (U = 1 eV on Cr)", "starting_structure": "a calculated one from the Materials Cloud three-dimensional crystals database, as copied in the data set Massive Atomic Diversity"}, "values": {"gap_slope_with_pressure_meV_per_GPa": -8.6, "gap_slope_with_log_volume_eV": 1.04, "least_direct_gap_slope_with_log_volume_eV": 0.96, "log_moment_slope_with_log_volume": 0.12, "hydrostatic_bulk_modulus_GPa": 122}, "ground_state": {"method": "r²SCAN+U", "program": "dft", "energy_above_hull_meV_per_atom": 0, "band_gap_eV": 3.31, "magnetic_order": "antiferromagnetic"}, "notes_on_the_results": {"notes": ["With 2% less and more volume (steps of 0.02 in ln V), and the shape and atoms relaxed, in the same magnetic order, the pressure changes by +2.54 and −2.33 GPa, which is a bulk modulus of 122 GPa. Each 1% of volume changes a by 0.36% and c by 0.27%.", "The r²SCAN+U gap changes by −22 meV when squeezed and by +20 meV when stretched, so dE/d ln V is 1.04 eV and dE/dP is −8.6 meV per GPa.", "The least direct gap changes by −20 meV when squeezed and by +18 meV when stretched, so its dE/d ln V is 0.96 eV and its dE/dP is −7.9 meV per GPa.", "The integral of the spin density's size, which is 0.29 μB per atom, changes by −0.23% when squeezed and by +0.23% when stretched, so d ln m/d ln V is 0.12.", "A slope of under 1 eV in the volume is within the method's error, so even its sign is unsure."]}, "run_times": {"this_property": ["r²SCAN+U relaxation in a fixed cell, 5 runs (22 atoms, 128 k-points, spin-polarised): from 20 s (2 steps) to 29 s (3 steps) on 16 vCPUs (AMD EPYC), summing to 1.9 min.", "r²SCAN+U single point with band energies, 3 runs (22 atoms, 128 k-points, bands at 28 k-points, spin-polarised): 18 to 21 s each on 16 vCPUs (AMD EPYC), summing to 59 s.", "Together these used 47 vCPU-minutes."]}}